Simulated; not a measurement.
{"formula": "Ca5Y", "space_group": "P4/mmm", "property": "magnetic ground state among collinear orders", "method": {"name": "r²SCAN", "program": "dft", "known_error": "On metals with no moment on V to Ni or in an f shell in our tests, it told rightly whether a magnet has a net moment or is an antiferromagnet in 4 of 7, gave moments to 7 of 18 that have no magnetic order, and made weak magnets' moments several times too large. Its competing phases and elements may have used any of our builds. Put on one zero, their energies agreed within 0.13 meV per atom in nine of ten, but about one magnetic run in fifty ended in another state."}, "notes": ["The moments are spins alone, and a site's is that within a sphere whose radius is about 0.4 of its atom's shortest bond.", "A label such as Ca2 counts that element's sites, in the structure's order.", "r²SCAN can give a metal moments that are too large, or that the real one lacks, and can choose the wrong order."], "caution": "Some of these results are doubtful; see the notes after them.", "values": {"magnetic_order": "antiferromagnetic", "kind_of_order_is_decided_in_this_method": true, "net_moment_μB_per_formula_unit": 0.0, "site_moments_μB": {"Ca2": [0.14, -0.14, 0.0], "Y": [0.55, -0.55]}, "list_of_orders": [{"order": "the ground state's order (spins opposed in 1/4 of the Y–Y pairs at 3.88 Å and none at 16.41 Å)", "energy_meV_per_magnetic_atom": -3.2}, {"order": "parallel spins", "energy_meV_per_magnetic_atom": 0}, {"order": "spins opposed in none of the Y–Y pairs at 3.88 Å and all at 16.41 Å", "energy_meV_per_magnetic_atom": 0.6}, {"order": "spins opposed in half of the Y–Y pairs at 3.88 Å and all at 16.41 Å", "energy_meV_per_magnetic_atom": 35}]}, "structure": {"cell": {"a": 3.876, "c": 16.432}, "sites": [["Ca", "1a", 0, 0, 0], ["Ca", "2g", 0, 0, 0.3461], ["Ca", "2h", 0.5, 0.5, 0.1727], ["Y", "1d", 0.5, 0.5, 0.5]], "relaxed_in": "r²SCAN", "starting_structure": "a calculated one from the Alexandria database"}, "ground_state": {"method": "r²SCAN", "program": "dft", "energy_above_hull_meV_per_atom": 52}, "notes_on_the_results": {"notes": ["By their coarse meshes of k-points, the list's energies can be several meV off.", "Spins are opposed in 1/4 of the Y–Y pairs at 3.88 Å and in half at 5.48 Å. The spins form (100) layers 3.9 Å apart, two up and two down.", "This is the lowest state found from eight collinear starts. The list's distances and energies, per Y, are from rougher runs with fewer k-points, on the structure relaxed from parallel spins. With the two compared states relaxed and with the full k-points, this state lies 10.1 meV per Y below parallel spins. The list leaves out further states, from +38 up.", "In its magnetic order, a distortion shifts atoms by up to 0.08 Å, which is averaged out in the structure that is given."]}}